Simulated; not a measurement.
{"formula": "La3O3(PO4)", "space_group": "C2/m", "property": "Bader charges", "method": {"name": "r²SCAN, with Bader's analysis of the density", "program": "our DFT code", "known_error": "In our tests on over 100 crystals, our DFT code's and VASP's mean charges of an element differed by 0.01 e in the median, and by about 0.3 e at most, in perchlorates, where our DFT code's match a calculation with all the electrons."}, "notes": ["Sites are numbered by element in the order of the structure's list, and are given only where an element's atoms differ by 0.05 e or more.", "A Bader charge is not an oxidation state: in a salt it's usually smaller, and in an alloy it also counts how the atoms share the space.", "Our own script averages the atoms' charges, and gives any maximum of the density on a bond between two like atoms of a non-metal or metalloid to those atoms.", "The remaining notes are on the crystal's structure and ground state.", "The gap in r²SCAN is typically 20 to 30% too narrow, by our tests."], "structure": {"cell": {"a": 13.199, "b": 13.64, "c": 12.447, "beta": 108.94}, "sites": [["La", "4g", 0, 0.1826, 0], ["La", "8j", 0.0026, 0.1702, 0.3121], ["La", "8j", 0.1529, 0.33, 0.554], ["La", "8j", 0.1762, 0.3454, 0.2263], ["La", "8j", 0.181, 0.3452, 0.8915], ["P", "4i", 0.1655, 0, 0.2598], ["P", "4i", 0.1688, 0, 0.8813], ["P", "4i", 0.4946, 0, 0.6812], ["O", "4h", 0, 0.2178, 0.5], ["O", "4i", 0.0746, 0, 0.3148], ["O", "4i", 0.1828, 0, 0.7621], ["O", "4i", 0.2726, 0, 0.3602], ["O", "4i", 0.2819, 0, 0.9722], ["O", "4i", 0.384, 0, 0.7015], ["O", "4i", 0.4153, 0, 0.203], ["O", "8j", 0.0005, 0.4065, 0.615], ["O", "8j", 0.0007, 0.2805, 0.1631], ["O", "8j", 0.1088, 0.0932, 0.8952], ["O", "8j", 0.1556, 0.0934, 0.1874], ["O", "8j", 0.164, 0.2458, 0.7234], ["O", "8j", 0.1685, 0.27, 0.0554], ["O", "8j", 0.1719, 0.2516, 0.3871]], "relaxed_in": "r²SCAN", "starting_structure": "a calculated one from the Materials Project"}, "values": {"mean_charges_e": {"La": 2.17, "P": 3.85, "O": -1.48}, "charges_of_unlike_sites_e": {"La1": 2.2, "La2": 2.15, "La3": 2.18, "La4": 2.15, "La5": 2.2, "O1": -1.37, "O2": -1.56, "O3": -1.58, "O4": -1.57, "O5": -1.58, "O6": -1.57, "O7": -1.57, "O8": -1.57, "O9": -1.35, "O10": -1.58, "O11": -1.58, "O12": -1.35, "O13": -1.35, "O14": -1.37}, "mean_basin_volumes_Å3": {"La": 19.5, "P": 2.8, "O": 15.5}}, "ground_state": {"method": "r²SCAN", "program": "our DFT code", "energy_above_hull_meV_per_atom": 0, "magnetic_order": "none"}, "notes_on_the_results": {"notes": ["The basins leave out 4% of the cell, where the density is under 0.001 electrons per bohr³.", "The remaining notes are on the crystal's structure and ground state.", "The crystal's relaxation began in space group Cm with 66 atoms in the primitive cell, and ended within 0.03 Å of the higher symmetry of space group C2/m."]}, "run_times": {"this_property": ["Our DFT code, r²SCAN single point with Bader charges (66 atoms, 45 k-points): 56 s on 16 vCPUs (AMD EPYC)."]}}